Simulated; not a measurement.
{"formula": "PbInSeI", "space_group": "R3m", "property": "effective masses", "method": {"name": "r²SCAN+rVV10 without spin–orbit coupling or phonons, as the bare bands' conductivity masses, averaged over each edge's carriers at 300 K", "program": "The DFT code and BoltzTraP2 26.3.1"}, "notes": ["A carrier's mass is the harmonic mean over directions.", "The distance to the next band is the least at one k-point, among the states within 0.1 eV of the edge.", "Spin–orbit coupling on its heavy atoms can change the masses markedly.", "Coordinates of k are in the reciprocal axes of the conventional cell.", "The remaining notes are on the crystal's structure and ground state.", "The ground state's two gaps alone don't show whether spin–orbit coupling has inverted the bands.", "Without spin–orbit coupling, the gap in r²SCAN+rVV10 of a compound of Pb, Bi or Po can be far wider than the real one, as it is in PbTe and Bi₂Te₃.", "With spin–orbit coupling a gap in r²SCAN+rVV10 is usually too narrow, unless the bands are inverted, so it needn't be nearer the real one than the gap without."], "caution": "Some of these results are doubtful; see the notes after them.", "structure": {"cell": {"a": 4.374, "c": 24.795}, "sites": [["Pb", "3a", 0, 0, 0], ["In", "3a", 0, 0, 0.1946], ["Se", "3a", 0, 0, 0.6011], ["I", "3a", 0, 0, 0.421]], "relaxed_in": "r²SCAN+rVV10", "starting_structure": "a calculated one from the Alexandria database"}, "values": {"electron_mass_mₑ": 0.41, "electron_masses_by_direction_mₑ": {"in the ab plane": 0.36, "along c": 0.61}, "electron_density_of_states_mass_mₑ": 1.3, "effective_density_of_conduction_states_at_300_K_per_cm3": 3.6e+19, "conduction_bottom_at": "near k = (0.49, 0, 0.7)", "distance_to_the_next_conduction_band_eV": 1.34, "hole_mass_mₑ": 0.21, "hole_masses_by_direction_mₑ": {"in the ab plane": 0.21, "along c": 0.22}, "hole_density_of_states_mass_mₑ": 0.2, "effective_density_of_valence_states_at_300_K_per_cm3": 2.2e+18, "valence_top_at": "Γ", "distance_to_the_next_valence_band_eV": 1.95}, "ground_state": {"method": "r²SCAN+rVV10", "program": "dft", "energy_above_hull_meV_per_atom": 66, "magnetic_order": "none"}, "notes_on_the_results": {"notes": ["Spin–orbit coupling may invert these bands, which would make these masses false."], "on_the_method": {"known_error": "Spin–orbit coupling takes much of this crystal's gap, so these masses can be far off, which our tests don't cover."}}, "run_times": {"this_property": ["r²SCAN+rVV10 single point with band energies, 5 runs (4 atoms, 196 k-points): from 14 s (bands at 260 k-points) to 20 s (bands at 243 k-points) on 4 vCPUs, summing to 78 s.", "r²SCAN+rVV10 single point with band energies, 2 runs (4 atoms, 196 k-points, bands at 320 k-points): 7 to 12 s each on 16 vCPUs (Intel Xeon).", "BoltzTraP2, band interpolation and Boltzmann transport (4 atoms, 2 bands, 667 irreducible k-points): 27 s on 4 vCPUs (AMD EPYC).", "Together these used 12 vCPU-minutes."]}}